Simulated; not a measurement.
{"formula": "PdSe", "space_group": "P6_3/mmc", "property": "Bader charges", "method": {"name": "r²SCAN, with Bader's analysis of the density", "program": "our DFT code", "known_error": "In our tests on over 100 crystals, our DFT code's and VASP's mean charges of an element differed by 0.01 e in the median, and by about 0.3 e at most, in perchlorates, where our DFT code's match a calculation with all the electrons."}, "notes": ["A Bader charge is not an oxidation state: in a salt it's usually smaller, and in an alloy it also counts how the atoms share the space.", "Our own script averages the atoms' charges, and gives any maximum of the density on a bond between two like atoms of a non-metal or metalloid to those atoms.", "Electrons between the atoms, as in an electride, count as an atom's unless the density has a maximum there."], "caution": "The crystal's structure or ground state is in some doubt; see the notes after the results.", "structure": {"cell": {"a": 3.833, "c": 5.781}, "sites": [["Pd", "2a", 0, 0, 0], ["Se", "2c", "1/3", "2/3", 0.25]], "relaxed_in": "r²SCAN", "starting_structure": "a calculated one from the Alexandria database"}, "values": {"mean_charges_e": {"Pd": 0.23, "Se": -0.23}, "mean_basin_volumes_Å3": {"Pd": 16.2, "Se": 20.6}}, "ground_state": {"method": "r²SCAN", "program": "our DFT code", "energy_above_hull_meV_per_atom": 90, "magnetic_order": "none"}, "notes_on_the_results": {"notes": ["The remaining notes are on the crystal's structure and ground state.", "The crystal lies 90 meV per atom above another structure of this formula, a measured one (COD 8101145) in space group P4_2/mbc."]}, "run_times": {"this_property": ["Our DFT code, r²SCAN single point with Bader charges (4 atoms, 3,468 k-points): 11 s on 4 vCPUs (AMD EPYC)."]}}